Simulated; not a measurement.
{"material": "YC₂ on AlN(10-10)", "family": "contacts to nitride semiconductors", "design": {"semiconductor": "AlN", "face": "(10-10)", "contact": "YC2"}, "name": "YC₂ on AlN(10-10)", "semiconductor": "AlN", "semiconductor_face": "(10-10)", "contact": "YC2", "contact_structure": "relaxed from COD 1532420", "contact_space_group": "I4/mmm", "spin": "none, so any magnetic order is left out", "terminating_element": null, "segregated_element": null, "method": "Periodic cells of alternating semiconductor and contact, each with two interfaces and its own orientation of the contact, which takes the strain. The learned potential PET-MAD chose each cell's endings and arrangement. Our DFT code then relaxed all but the semiconductor's middle in r²SCAN (PAW, 480 eV). A barrier joins r²SCAN's Fermi level to the bulk's HSE06 band edges through the electrostatic potential in that middle, with spin–orbit coupling in the valence edge. It and the interface energy are means of the cell's two interfaces. The interface energy is against the bulk semiconductor and the strained contact, whose strain energy is the learned potential's, at the chemical potentials given, which are in the middle of any range that is left free, and against the pure element for any added atoms. That with no reservoir has each cell at the potentials that favour it least, of those that the two crystals allow. A relaxation has settled once its forces are under 0.12 eV/Å and the next step promises under 0.03 eV, or once they are under 0.35 eV/Å and two steps have gained under 0.03 eV.", "check_against_measurements": {"summary": "This method failed its comparison with measurements on such contacts. Against published electron barriers of 13 contacts on GaN and AlN, it was 1.16 eV off (root mean square), though studies of n-type and p-type layers differ by more than that among themselves. Within one study, the difference between two contacts was 1.00 eV off, which is worse than the 0.42 eV of predicting none. AlGaN₂, BN, most compounds and interface energies are unchecked. That comparison came before the search was made to favour stoichiometric faces, and a rerun of most of its cases was still worse than predicting none. The calculated gaps of GaN and AlN are 3.15 and 5.61 eV, against a measured 3.43 (Liu et al., MRS Proceedings) and 6.02 (Physical Review B 82, 075208, 2010). So these values are this method's, and aren't known to be a real contact's.", "properties": {}}, "notes": ["with one cell, the barrier is that of the arrangement found, and another search could give a different one", "every interface is clean and at 0 K; the search lets the outer 3 to 4 Å of each crystal mix, which for a reactive metal can take up most or all of the contact, as that may be only 11 Å thick", "the search is short and can miss the lowest arrangement, and the barriers have no image lowering or band bending", "the k-mesh is shifted to leave out the zone's centre, so states at a band's very edge aren't sampled; a negative barrier means that the Fermi level lies in the band, and its size is rough", "VASP supplied the band edges' small steps from the k-mesh to the true extrema, and the spin–orbit shift", "in choosing the cells, any more or less N than a stoichiometric face has was priced at whichever end of the semiconductor's range of chemical potentials favours it least"], "electron_barrier_eV": 2.38, "hole_barrier_eV": 3.23, "hse06_band_gap_eV": 5.61, "interface_energy_J_per_m2": 1.45, "interface_energy_with_no_reservoir_J_per_m2": 1.8, "values_are": "means over the cells", "cells_without_a_result": 0, "barrier_standard_error_eV": 0.27, "barrier_standard_error_is": "from the 0.27 eV by which such a contact's cells usually scatter", "chemical_potentials_against_the_elements_eV": {"Al": -1.63, "N": -1.63, "Y": -0.67, "C": -0.34}, "cells": [{"contact_face": "(110)", "contact_strains_percent": [0.4, -4.3], "area_angstrom2": 30.9, "formula": "C20Al36N36Y12", "electron_barrier_eV": 2.38, "hole_barrier_eV": 3.23, "interface_energy_J_per_m2": 1.45, "k_mesh": [6, 4, 1], "largest_force_eV_per_angstrom": 0.072, "relaxation_settled": true, "thickest_mixed_layer_angstrom": 0.0, "contact_atoms": 32, "contact_atoms_over_3.6_angstrom_from_the_semiconductors": 24, "structure_from_the_learned_potential": {"lattice_angstrom": [[0.0, 4.974, 0.0], [-6.212, 0.0, 0.0], [1.559, 2.477, 39.542]], "species": ["C", "C", "Y", "C", "C", "Y", "Y", "Y", "C", "C", "N", "N", "Al", "Al", "N", "Al", "Al", "N", "Al", "N", "Al", "N", "N", "N", "Al", "Al", "Al", "N", "Al", "N", "Al", "N", "Al", "N", "Al", "N", "Al", "N", "Al", "N", "Al", "N", "Al", "N", "Al", "N", "Al", "N", "Al", "N", "Al", "N", "Al", "N", "Al", "N", "Al", "N", "Al", "N", "Al", "N", "Al", "N", "Al", "N", "Al", "Al", "N", "N", "N", "Al", "Al", "N", "N", "Al", "Al", "N", "Al", "Al", "N", "N", "C", "C", "Y", "Y", "Y", "C", "C", "Y", "C", "C", "C", "C", "Y", "Y", "C", "C", "C", "C", "Y", "Y", "C", "C"], "cartesian_positions_angstrom": [[-4.005, 0.773, -15.894], [-5.303, 0.775, -15.901], [-4.648, 3.281, -15.991], [-2.196, 3.208, -15.74], [-0.892, 3.207, -15.729], [-1.547, 0.697, -15.629], [-4.658, 1.029, -13.443], [-1.559, 3.046, -13.128], [-0.85, 0.563, -13.11], [-2.257, 0.563, -13.112], [-0.066, 3.08, -11.228], [-3.045, 3.079, -11.227], [-0.107, 4.951, -11.174], [-3.001, 4.95, -11.174], [-4.66, 0.611, -10.526], [-4.661, 2.545, -10.405], [-1.554, 2.472, -10.218], [-1.554, 0.596, -10.204], [-4.66, 4.982, -8.555], [-4.66, 3.083, -8.584], [-1.554, 4.966, -8.442], [-1.554, 3.082, -8.467], [-3.135, 0.596, -7.633], [-6.186, 0.596, -7.633], [-3.124, 2.496, -7.616], [-6.196, 2.496, -7.615], [0.009, 0.011, -5.816], [0.006, 3.087, -5.838], [-3.115, 0.011, -5.816], [-3.112, 3.087, -5.839], [-1.553, 2.501, -4.931], [-1.553, 0.602, -4.931], [-4.659, 2.501, -4.931], [-4.659, 0.602, -4.931], [-4.659, 0.014, -3.138], [-4.659, 3.089, -3.138], [-1.553, 0.014, -3.138], [-1.553, 3.089, -3.138], [0.0, 2.501, -2.242], [0.0, 0.602, -2.242], [-3.106, 2.501, -2.242], [-3.106, 0.602, -2.242], [-3.106, 0.014, -0.448], [-3.106, 3.089, -0.448], [0.0, 0.014, -0.448], [0.0, 3.089, -0.448], [-4.659, 2.501, 0.448], [-4.659, 0.602, 0.448], [-1.553, 2.501, 0.448], [-1.553, 0.602, 0.448], [-1.553, 0.014, 2.242], [-1.553, 3.089, 2.242], [-4.659, 0.014, 2.242], [-4.659, 3.089, 2.242], [-3.106, 2.501, 3.138], [-3.106, 0.602, 3.138], [0.0, 2.501, 3.138], [0.0, 0.602, 3.138], [0.0, 0.014, 4.931], [0.0, 3.089, 4.931], [-3.106, 0.014, 4.931], [-3.106, 3.089, 4.931], [-1.544, 2.499, 5.817], [-1.547, 0.602, 5.838], [-4.668, 2.499, 5.817], [-4.666, 0.601, 5.838], [-1.535, 4.985, 7.615], [-4.675, 4.985, 7.615], [-1.524, 3.085, 7.633], [-4.684, 3.085, 7.633], [-3.105, 0.598, 8.467], [-3.104, 2.482, 8.444], [-6.21, 2.498, 8.556], [0.0, 0.598, 8.583], [-3.102, 3.086, 10.205], [-3.104, 4.962, 10.216], [-6.211, 0.06, 10.404], [-6.209, 3.099, 10.522], [-4.55, 2.467, 11.172], [-1.655, 2.467, 11.176], [-4.595, 0.596, 11.225], [-1.617, 0.596, 11.226], [-3.805, 3.048, 13.118], [-2.397, 3.047, 13.122], [-3.108, 0.56, 13.125], [-6.204, 3.51, 13.454], [-3.098, 3.18, 15.63], [-3.75, 0.716, 15.735], [-2.446, 0.715, 15.732], [-6.201, 0.791, 15.989], [-0.642, 3.259, 15.91], [-5.555, 3.258, 15.911], [-3.738, 3.222, 18.444], [-0.639, 0.744, 18.498], [-6.202, 3.233, 18.483], [-3.097, 0.732, 18.397], [-2.454, 3.222, 18.449], [-5.556, 0.743, 18.501], [-3.744, 0.741, 21.042], [-0.629, 3.22, 21.103], [-6.201, 0.73, 21.151], [-3.093, 3.23, 21.066], [-2.449, 0.741, 21.046], [-5.557, 3.219, 21.105]]}, "structure_relaxed_in_r2scan": {"lattice_angstrom": [[0.0, 4.974, 0.0], [-6.212, 0.0, 0.0], [1.569, 2.572, 39.819]], "species": ["C", "C", "Y", "C", "C", "Y", "Y", "Y", "C", "C", "N", "N", "Al", "Al", "N", "Al", "Al", "N", "Al", "N", "Al", "N", "N", "N", "Al", "Al", "Al", "N", "Al", "N", "Al", "N", "Al", "N", "Al", "N", "Al", "N", "Al", "N", "Al", "N", "Al", "N", "Al", "N", "Al", "N", "Al", "N", "Al", "N", "Al", "N", "Al", "N", "Al", "N", "Al", "N", "Al", "N", "Al", "N", "Al", "N", "Al", "Al", "N", "N", "N", "Al", "Al", "N", "N", "Al", "Al", "N", "Al", "Al", "N", "N", "C", "C", "Y", "Y", "Y", "C", "C", "Y", "C", "C", "C", "C", "Y", "Y", "C", "C", "C", "C", "Y", "Y", "C", "C"], "cartesian_positions_angstrom": [[-4.004, 0.559, -16.028], [-5.307, 0.559, -16.03], [-4.653, 3.063, -16.132], [-2.196, 3.026, -15.827], [-0.9, 3.026, -15.827], [-1.552, 0.529, -15.666], [-4.659, 0.698, -13.581], [-1.552, 2.943, -13.101], [-0.837, 0.479, -13.192], [-2.269, 0.479, -13.191], [-0.08, 3.097, -11.182], [-3.025, 3.097, -11.182], [-0.114, 4.957, -11.191], [-2.992, 4.957, -11.191], [-4.659, 0.61, -10.509], [-4.658, 2.543, -10.444], [-1.553, 2.496, -10.196], [-1.553, 0.62, -10.202], [-4.659, 4.987, -8.591], [-4.659, 3.084, -8.582], [-1.553, 4.982, -8.456], [-1.553, 3.1, -8.437], [-3.136, 0.605, -7.632], [-6.182, 0.605, -7.632], [-3.129, 2.506, -7.622], [-6.188, 2.506, -7.622], [0.01, 0.014, -5.831], [0.008, 3.09, -5.827], [-3.116, 0.014, -5.831], [-3.114, 3.09, -5.827], [-1.553, 2.501, -4.931], [-1.553, 0.602, -4.931], [-4.659, 2.501, -4.931], [-4.659, 0.602, -4.931], [-4.659, 0.014, -3.138], [-4.659, 3.089, -3.138], [-1.553, 0.014, -3.138], [-1.553, 3.089, -3.138], [0.0, 2.501, -2.242], [0.0, 0.602, -2.242], [-3.106, 2.501, -2.242], [-3.106, 0.602, -2.242], [-3.106, 0.014, -0.448], [-3.106, 3.089, -0.448], [0.0, 0.014, -0.448], [0.0, 3.089, -0.448], [-4.659, 2.501, 0.448], [-4.659, 0.602, 0.448], [-1.553, 2.501, 0.448], [-1.553, 0.602, 0.448], [-1.553, 0.014, 2.242], [-1.553, 3.089, 2.242], [-4.659, 0.014, 2.242], [-4.659, 3.089, 2.242], [-3.106, 2.501, 3.138], [-3.106, 0.602, 3.138], [0.0, 2.501, 3.138], [0.0, 0.602, 3.138], [0.0, 0.014, 4.931], [0.0, 3.089, 4.931], [-3.106, 0.014, 4.931], [-3.106, 3.089, 4.931], [-1.543, 2.502, 5.831], [-1.545, 0.605, 5.827], [-4.669, 2.502, 5.831], [-4.666, 0.605, 5.827], [-1.53, 4.998, 7.622], [-4.682, 4.998, 7.622], [-1.523, 3.098, 7.63], [-4.689, 3.098, 7.63], [-3.106, 0.62, 8.437], [-3.106, 2.502, 8.455], [-6.212, 2.51, 8.591], [0.0, 0.607, 8.581], [-3.106, 3.118, 10.199], [-3.106, 4.993, 10.198], [-6.212, 0.072, 10.441], [-6.212, 3.112, 10.51], [-4.545, 2.485, 11.191], [-1.667, 2.486, 11.19], [-4.579, 0.624, 11.183], [-1.633, 0.624, 11.183], [-3.821, 2.999, 13.181], [-2.39, 2.999, 13.181], [-3.105, 0.489, 13.1], [-6.212, 3.247, 13.559], [-3.104, 3.068, 15.654], [-3.75, 0.593, 15.807], [-2.454, 0.593, 15.808], [-6.208, 0.636, 16.11], [-0.649, 3.103, 16.003], [-5.558, 3.104, 16.003], [-3.741, 3.106, 18.525], [-0.645, 0.621, 18.627], [-6.206, 3.114, 18.619], [-3.1, 0.614, 18.547], [-2.459, 3.106, 18.526], [-5.555, 0.621, 18.626], [-3.745, 0.629, 21.161], [-0.631, 3.115, 21.257], [-6.2, 0.622, 21.239], [-3.096, 3.124, 21.166], [-2.443, 0.629, 21.164], [-5.561, 3.115, 21.258]]}}], "notes_on_the_results": {"notes": ["the search could add or remove atoms at the chemical potentials given, as if from a reservoir, and the interface energy includes what that gained; had the two crystals been their only source, with pure elements left over, the same cells would give 1.80 J/m², or less if those elements reacted in turn"]}, "run_times": ["structure search with the learned potential PET-MAD (104 atoms): 688 s on 16 vCPUs (AMD EPYC).", "r²SCAN relaxation in our DFT code (104 atoms): 149 s on 16 vCPUs (Intel Xeon).", "r²SCAN single point in our DFT code (104 atoms): 164 s on 16 vCPUs (Intel Xeon)."]}